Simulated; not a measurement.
{"formula": "CaAl2", "space_group": "Fd-3m", "property": "surface energy and work function", "of": {"face": "(1 1 1)", "terminations": ["half a plane of Ca, with Al at 0.58 Å beneath it as cut", "half a plane of Ca, with 3 Al at 1.73 Å beneath it as cut"]}, "method": {"name": "r²SCAN on a slab", "program": "dft", "known_error": "In our r²SCAN tests, work functions were 0.2 eV too low on average and up to 0.7 (37 faces of 16 crystals), and five elements' mean surface energies within 21% of measurement; compounds' are untested."}, "notes": ["The surface stress is rough: in our test on one face of a metal, it went from 0.8 to 1.9 N/m with the mesh and the thickness.", "The cut leaves half of one plane on each side, and a face that ends in a whole plane can have very different values.", "The cut breaks 32.6 Ca–Al (3.31 Å), 10.9 Al–Al (2.82 Å) and 7.2 Ca–Ca (3.46 Å) bonds per nm², for the two new faces together.", "The slab's two sides differ, so its energy and stress are their means, and any pair of numbers is in the order of the terminations.", "The slab is bare and stoichiometric. A learned potential (PET-OMat) chose its cut and starting positions, from which r²SCAN relaxed it, with its middle held. A reconstruction may have been missed, and no other thickness was tried."], "caution": "The crystal's structure or ground state is in some doubt; see the notes after the results.", "structure": {"origin_choice": 2, "cell": {"a": 7.983}, "sites": [["Ca", "8a", 0.125, 0.125, 0.125], ["Al", "16d", 0.5, 0.5, 0.5]], "relaxed_in": "r²SCAN", "starting_structure": "a measured one from the Crystallography Open Database", "slab": {"atoms": 36, "thickness_A": 13.8, "surface_cell": {"a": 5.64, "b": 9.78, "gamma": 90.0}}}, "values": {"mean_surface_energy_J_per_m2": 1.03, "work_function_eV": [3.17, 2.54], "mean_tensile_surface_stress_averaged_over_directions_N_per_m": 1.1, "outer_atoms_move_out_from_slab_middle_A": [{"Ca": -0.04}, {"Ca": -0.1}]}, "ground_state": {"method": "r²SCAN", "program": "dft", "energy_above_hull_meV_per_atom": 0, "magnetic_order": "none"}, "notes_on_the_results": {"notes": ["Another cut of this face gives 1.03 J/m², as the mean of its two sides.", "Another cut of this face gives 1.01 J/m².", "The remaining notes are on the crystal's structure and ground state.", "Learned potentials relaxed some other structures of this formula and put them higher, and DFT didn't calculate them, so one may still be lower."]}, "run_times": {"this_property": ["The learned potential PET-OMat, first guess at the structure, which DFT may not use (6 atoms): 14 s on 4 vCPUs (Intel Xeon).", "The learned potential PET-OMat, screening and relaxations of candidate slabs, 4 runs (at most 112 atoms): from 33 s (1 face) to 76 s (7 faces) on 16 vCPUs, summing to 3.2 min.", "r²SCAN relaxation in a fixed cell, 7 runs (cell with vacuum): from 10 s (18 atoms, 49 k-points, 4 steps) to 53 s (36 atoms, 28 k-points, 5 steps) on 16 vCPUs (AMD EPYC), summing to 3.5 min.", "r²SCAN single point, 9 runs: from 9 s (18 atoms, 100 k-points, cell with vacuum) to 47 s (36 atoms, 60 k-points, cell with vacuum) on 16 vCPUs (AMD EPYC), summing to 4.5 min.", "r²SCAN single point, 3 runs (6 atoms): from 28 s (1,500 k-points) to 47 s (1,610 k-points) on 4 vCPUs (AMD EPYC), summing to 1.7 min.", "Together these used 3.1 vCPU-hours.", "These runs were for 7 cuts of its faces together."]}}